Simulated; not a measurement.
{"formula": "CdCo2Se4", "space_group": "Fd-3m", "property": "band gap", "method": {"name": "HSE06, without phonons or spin–orbit coupling, but for the values that name the coupling", "program": "dft", "known_error": "In our tests on eight compounds of Cr, Fe, Co or Ni without moments, HSE06's gap was always wider than the measured one, by 0.5 to 2.3 eV, about as much as it lay above plain r²SCAN's."}, "notes": ["If this gap lies between the filled and the empty d levels of Co, HSE06 may overstate it, since in pyrite it sets such levels over 1 eV farther apart than GW does (Zhang and Jiang, 2021, Front. Chem. 9, 747972).", "HSE06's band edges were sought on its k-mesh, at points where the ground state's bands lie at or near their edges, and where its own levels pointed to a narrower gap. So a place that symmetry doesn't fix is usually taken from those bands, and is only rough.", "The change that spin–orbit coupling makes to the gap is from HSE06 made self-consistent with it.", "Coordinates of k are in the reciprocal axes of the conventional cell."], "values": {"band_gap_eV": 1.02, "gap_type": "indirect", "valence_top_at": "Γ", "conduction_bottom_at": "near k = (0.89, 0, 0)", "least_direct_gap_eV": 1.73, "least_direct_gap_at": "near k = (0.5, 0, 0)", "band_gap_with_spin_orbit_eV": 0.86, "least_direct_gap_with_spin_orbit_eV": 1.58}, "structure": {"origin_choice": 2, "cell": {"a": 10.374}, "sites": [["Cd", "8a", 0.125, 0.125, 0.125], ["Co", "16d", 0.5, 0.5, 0.5], ["Se", "32e", 0.269, 0.269, 0.269]], "relaxed_in": "r²SCAN", "starting_structure": "a guess, made by putting other elements into a structure that a learned potential had relaxed, and scaling its cell"}, "ground_state": {"method": "r²SCAN", "program": "dft", "energy_above_hull_meV_per_atom": 52, "band_gap_eV": 0.46, "magnetic_order": "none"}, "run_times": {"this_property": ["HSE06 single point with band energies (14 atoms, 4×4×4 k-mesh, bands at 2 k-points): 45 s on 16 vCPUs (Intel Xeon).", "r²SCAN+SOC single point with band energies (14 atoms, 4×4×4 k-mesh, with a search for the band edges over many further k-points): 8 s on 16 vCPUs (Intel Xeon).", "HSE06+SOC single point with band energies (14 atoms, 4×4×4 k-mesh, bands at 1 k-point): 4.1 min on 32 vCPUs (Intel Xeon).", "Together these used 2.4 vCPU-hours."]}}